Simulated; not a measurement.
{"formula": "K2S2O6", "space_group": "P321", "property": "lattice thermal conductivity", "of": {"temperature_K": 300}, "method": {"name": "harmonic phonons by finite displacements in r²SCAN", "program": "Our DFT code for the forces and phonopy 4.13 for the interpolation, with our own scripts for the force constants and sums", "known_error": "In our tests of r²SCAN, 11 of 136 crystals with a measured structure had an imaginary mode, and in 7 crystals whose lowest mode was at 20i to 73i cm⁻¹, VASP's lay within 9 cm⁻¹ of it."}, "notes": ["The remaining notes are on the crystal's structure and ground state.", "The gap in r²SCAN is typically 20 to 30% too narrow, by our tests."], "caution": "Some of these results are doubtful; see the notes after them.", "values": {"conductivity_W_per_m_K": null}, "structure": {"cell": {"a": 9.767, "c": 6.305}, "sites": [["K", "3e", 0.2902, 0, 0], ["K", "3f", 0.616, 0, 0.5], ["S", "2c", 0, 0, 0.3261], ["S", "2d", "1/3", "2/3", 0.2378], ["S", "2d", "1/3", "2/3", 0.8942], ["O", "6g", 0.0257, 0.8702, 0.7345], ["O", "6g", 0.1672, 0.6005, 0.8382], ["O", "6g", 0.2073, 0.5088, 0.2984]], "relaxed_in": "r²SCAN", "starting_structure": "a measured one from the Crystallography Open Database"}, "ground_state": {"method": "r²SCAN", "program": "our DFT code", "energy_above_hull_meV_per_atom": 27, "magnetic_order": "none"}, "notes_on_the_results": {"notes": ["No conductivity was calculated, since the Boltzmann equation needs every phonon to be real.", "There are imaginary modes at 2 of the 4 wavevectors that were calculated. The lowest calculated mode is 28i cm⁻¹ at Γ. It has 66% of its kinetic energy on O and 25% on K. O moves furthest. So the crystal would distort at 0 K, unless zero-point motion prevents it. Heat can make such a structure stable, which harmonic phonons can't show."]}, "run_times": {"this_property": ["Our DFT code, r²SCAN single point (30 atoms, 48 k-points): 32 s on 4 vCPUs (AMD EPYC).", "Our DFT code, r²SCAN single point, 138 runs: from 13 s (30 atoms, 48 k-points) to 58 s (60 atoms, 24 k-points) on 16 vCPUs (AMD EPYC), summing to 70 min.", "Our DFT code, r²SCAN DFPT permittivity and Born charges with their ground state (30 atoms, 36 k-points, further k-points of its own for the field's response): 21 s on 16 vCPUs (AMD EPYC).", "phonopy, phonon spectrum and thermal properties from given force constants (30 atoms): 18 s on 4 vCPUs (Intel Xeon).", "phonopy, phonon density of states from given force constants (30 atoms): 6 s on 4 vCPUs (Intel Xeon).", "Together these used 19 vCPU-hours."]}}